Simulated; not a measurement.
{"formula": "CaTiN2", "space_group": "Pmmn", "property": "relaxed structure and formation energy", "method": {"name": "r²SCAN", "program": "dft", "known_error": "On compounds other than oxides and halides in our tests, it missed measured formation enthalpies by 0.06 eV per atom and volumes by 1.6% on average. Its competing phases and elements may have used any of our builds. Put on one zero, their energies agreed within 0.13 meV per atom in nine of ten, but about one magnetic run in fifty ended in another state."}, "notes": ["A learned potential took the relaxation's first steps, and DFT finished it. No distortion of lower symmetry was looked for, except any that an order of spins or orbitals brings, so the crystal may be unstable against one.", "The hull is built from a list of measured and predicted phases of these elements, in the same method. Most of those were relaxed by a learned potential and then loosely by DFT, which in a few left the potential's cell as it was.", "In our tests the cohesive energies of 22 transition metals missed by 0.4 eV per atom on average, and a compound carries its elements' errors in proportion.", "A label such as N1 counts that element's sites, in the structure's order.", "The formation energy is relative to fcc Ca, ω-Ti (lower in r²SCAN than its usual form) and N₂ molecules."], "caution": "Some of these results are doubtful; see the notes after them.", "values": {"formation_energy_eV_per_atom": -1.64, "energy_above_hull_meV_per_atom": 0, "cohesive_energy_eV_per_atom": 5.73, "band_gap_eV": 1.09, "gap_is_direct": true, "least_direct_gap_eV": 1.09, "density_g_per_cm3": 3.6, "volume_Å3_per_atom": 13.35, "magnetic_order": "none", "dimensions_of_bonding": 3, "is_polar": false, "nearest_neighbours_Å": {"Ti–N": 1.83, "Ca–N": 2.37}, "neighbours": {"Ca": "7 N (1 at 2.37, 4 at 2.67 and 2 at 3.05 Å) [2 more N at 3.43 Å]", "Ti": "5 N (1 at 1.83 and 4 at 2.02 Å) and 4 Ti at 3.01 Å", "N1": "1 Ti at 1.83 Å and 5 Ca (1 at 2.37 and 4 at 2.67 Å)", "N2": "4 Ti at 2.02 Å and 2 Ca at 3.05 Å"}, "shortest_distances_of_other_pairs_Å": {"Ca–Ti": 3.3, "Ca–Ca": 3.5}, "lowest_mixture_of_other_formulas": [{"formula": "Ca5Ti2N6", "space_group": "P-1", "share_of_atoms": 0.542, "formation_energy_eV_per_atom": -1.433, "structure_is_by_analogy": true}, {"formula": "CaTi4N6", "space_group": "Cmcm", "share_of_atoms": 0.458, "formation_energy_eV_per_atom": -1.683, "structure_is_from": "Alexandria"}], "energy_above_that_mixture_meV_per_atom": -93}, "measured": ["Measured at an unlisted temperature: a = 3.613 Å, b = 3.937 Å and c = 7.542 Å (Li et al., Chemistry of Materials, 2017; COD 4002732). The relaxed volume is 0.4% smaller. In the measured cell, the relaxed fractional coordinates put every atom within 0.05 Å of its measured place.", "Measured: volume 13.41 Å³/atom (293 K, diffraction)."], "structure": {"origin_choice": 2, "cell": {"a": 3.633, "b": 3.905, "c": 7.53}, "sites": [["Ca", "2a", 0.25, 0.25, 0.1503], ["Ti", "2a", 0.25, 0.25, 0.5926], ["N", "2a", 0.25, 0.25, 0.8362], ["N", "2b", 0.25, 0.75, 0.5248]], "relaxed_in": "r²SCAN", "before_relaxation": {"source": "a measured one from the Crystallography Open Database", "space_group": "Pmmn", "origin_choice": 2, "cell": {"a": 3.613, "b": 3.937, "c": 7.542}, "sites": [["Ca", "2a", 0.25, 0.25, 0.151], ["Ti", "2a", 0.25, 0.25, 0.586], ["N", "2a", 0.25, 0.25, 0.8368], ["N", "2b", 0.25, 0.75, 0.5255]]}}, "notes_on_the_results": {"notes": ["Through its 7 N, Ca shares faces with 2 Ca, edges with 6 Ca and 5 Ti, and corners with 4 Ca and 3 Ti. Through its 5 N, Ti shares edges with 5 Ca and 4 Ti, and corners with 3 Ca and 4 Ti (Ti–N–Ti 128 to 151°).", "Another structure of this formula, one built by analogy with a form of SrTiN₂, in space group P4/nmm, lies 1 meV per atom above the crystal, which counts as a tie, and has nearly the same volume.", "The relaxed crystal is itself among the listed phases, and the Materials Project or the COD lists a sample in its space group.", "No lower state came from starting with parallel or opposed spins.", "The band gap is direct, at Γ.", "At its size, the gap in r²SCAN is typically 20 to 40% too narrow, by our tests, and can be under half the real one."]}, "run_times": {"relaxation_and_ground_state": ["r²SCAN single point, 4 runs (8 atoms): from 3 s (60 k-points, light settings) to 7 s (100 k-points, spin-polarised) on 4 vCPUs, summing to 20 s.", "r²SCAN relaxation (8 atoms, 180 k-points, 7 steps): 13 s on 4 vCPUs (Intel Xeon).", "r²SCAN single point with band energies, 2 runs (8 atoms, 100 k-points): 3 s (bands at 4 k-points) and 12 s (bands at 127 k-points) on 4 vCPUs.", "Together these used 3.2 vCPU-minutes."]}}